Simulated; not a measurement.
{"formula": "PuTiF7", "space_group": "P2_1", "property": "orbital make-up of the electronic states", "method": {"name": "r²SCAN+U (U = 1 eV on Pu and 1.4 eV on Ti), with Löwdin's projections of the states", "program": "dft", "known_error": "We haven't tested it with a U on an f shell, and without a U another choice of orbitals often changes a share by 10 to 60% of itself, and typically moves a centre by 0.1 eV, or by 0.3 for an early metal's d and 0.7 for a metal's p."}, "notes": ["The DFT code projects the states on free atoms' orbitals, made orthogonal by Löwdin's method, and our own script averages over energy, so counts and shares are approximate.", "A shell's centre is the mean energy of the middle 80% of its filled states, over all its element's atoms, and its marks are the means around their 10% and 90% points. Its count includes its share of the bonds, so a formally empty shell has one too.", "What a shell has below the lowest energy that is counted, as in the 2s bands of N, O and F, is left out, so its count can be short.", "Energies are from the valence-band top, and states are counted down to −12 eV. A shell may have gaps between its marks, so its centre is a mean and needn't be a level. Weight in a distant band can pull a mark far out, and the centre too.", "The U lowers the filled states of the shell that it acts on and raises the empty ones, so these figures depend on its size.", "In reality the 5f states of Pu are much changed by spin–orbit coupling and by correlation, which are left out, so their figures are only a rough guide.", "The shares of the highest filled and the lowest empty state are means over any states that are degenerate with them. Those within 0.3 eV can differ, since a flatter band nearby can outweigh that state.", "The rest of the states lies in shells that aren't named, such as most elements' outer s, or in no orbital, as between the atoms. Most metals' empty p shells aren't projected on, so their neighbours' counts and shares take in part of that weight.", "The d shell of Pu is wide enough to take in part of the neighbours' states, so its weight in the filled states can be too high.", "The remaining notes are on the crystal's structure and ground state.", "With spin–orbit coupling a gap in r²SCAN+U is usually too narrow, so it needn't be nearer the real one than the gap without.", "r²SCAN+U can choose the wrong magnetic order, or give one to a crystal that really has none."], "caution": "The crystal's structure or ground state is in some doubt; see the notes after the results.", "values": {"filled_shells": {"Pu 6d": {"electrons_per_atom": 0.9, "centre_eV": -6.17, "lower_mark_eV": -7.4, "upper_mark_eV": -4.8}, "Pu 5f": {"electrons_per_atom": 5.1, "centre_eV": -0.6, "lower_mark_eV": -2.7, "upper_mark_eV": 0.0}, "Ti 3d": {"electrons_per_atom": 1.7, "centre_eV": -6.84, "lower_mark_eV": -7.6, "upper_mark_eV": -5.6}, "F 2p": {"electrons_per_atom": 5.5, "centre_eV": -5.54, "lower_mark_eV": -7.1, "upper_mark_eV": -4.4}}, "shares_within_0.3_eV_of_the_valence_band_top_percent": {"Pu 5f": 95, "F 2p": 3, "Ti 3d": 1, "the rest": 1}, "shares_within_0.3_eV_of_the_conduction_band_bottom_percent": {"Ti 3d": 81, "F 2p": 13, "Pu 5f": 2, "Pu 6d": 1, "the rest": 2}, "shares_of_the_highest_filled_state_percent": {"Pu 5f": 95, "F 2p": 3, "Ti 3d": 1, "the rest": 1}, "shares_of_the_lowest_empty_state_percent": {"Ti 3d": 78, "F 2p": 9, "Pu 5f": 7, "Pu 6d": 5, "the rest": 1}, "other_spins_edge_below_the_valence_band_top_eV": 4.07, "other_spins_edge_above_the_conduction_band_bottom_eV": 0.12, "top_and_bottom_have_opposite_spins": false}, "structure": {"cell": {"a": 6.086, "b": 5.576, "c": 8.257, "beta": 101.12}, "sites": [["Pu", "2a", 0.1731, 0, 0.1821], ["Ti", "2a", 0.2983, 0.0139, 0.7149], ["F", "2a", 0.0849, 0.6566, 0.0284], ["F", "2a", 0.057, 0.8083, 0.7139], ["F", "2a", 0.11, 0.2811, 0.7141], ["F", "2a", 0.2479, 1.0063, 0.4865], ["F", "2a", 0.3546, 0.0289, 0.9488], ["F", "2a", 0.4641, 0.7299, 0.2875], ["F", "2a", 0.4931, 0.2609, 0.2662]], "relaxed_in": "r²SCAN+U (U = 1 eV on Pu and 1.4 eV on Ti)", "starting_structure": "a guess, made by putting other elements into another crystal's structure, and relaxing or resizing it with learned potentials"}, "ground_state": {"method": "r²SCAN+U", "program": "dft", "energy_above_hull_meV_per_atom": 0, "magnetic_order": "ferromagnetic", "kind_of_order_is_decided_in_this_method": false}, "notes_on_the_results": {"notes": ["The remaining notes are on the crystal's structure and ground state.", "The ground state's moments on plutonium are the spins alone, without the orbital moments that spin–orbit coupling brings. The real moments on plutonium, and their order, may be quite different, or they may vanish.", "The magnetic order is undecided, since the lowest states are too close to rank with confidence.", "The gap depends on the order: in r²SCAN+U and on the same k-points, another state, with opposed spins and no net moment, has a gap that is 0.07 eV wider.", "The electrons with a U may settle in several states, and this is the lowest that a search found in this cell."]}, "run_times": {"this_property": ["r²SCAN+U single point with density of states (18 atoms, 75 k-points, 700-point k-mesh for the density of states, spin-polarised): 5.4 min on 16 vCPUs (Intel Xeon)."]}}